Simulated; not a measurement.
{"formula": "C6H16Cl4N2Pb", "space_group": "P2_1/c", "property": "band gap under pressure", "method": {"name": "r²SCAN+rVV10, from cells of slightly less and more volume with the shape and atoms relaxed, at 0 K", "program": "dft", "known_error": "In our tests of r²SCAN on nine mostly stiff crystals without moments, the gap's dE/d ln V was on average 1.0 eV from the measured one and its dE/dP 7 meV per GPa, though a soft crystal's error per GPa can be many times that."}, "notes": ["Its molecules, chains or layers are only weakly bound to one another, so the modulus, and any slope per GPa, is rough.", "The slopes leave out spin–orbit coupling, which can change them.", "The remaining notes are on the crystal's structure and ground state.", "Another structure of this formula may hold other molecules, as an isomer does, and then isn't a form of the same compound.", "Without spin–orbit coupling, the gap in r²SCAN+rVV10 of a halide of Tl or Pb is typically about 10% too narrow.", "With spin–orbit coupling a gap in r²SCAN+rVV10 is usually too narrow, so it needn't be nearer the real one than the gap without."], "caution": "Some of these results are doubtful; see the notes after them.", "values": {"gap_slope_with_pressure_meV_per_GPa": -51.2, "gap_slope_with_log_volume_eV": 0.85, "least_direct_gap_slope_with_log_volume_eV": 0.85, "hydrostatic_bulk_modulus_GPa": 16.6}, "structure": {"cell": {"a": 12.138, "b": 7.413, "c": 8.038, "beta": 110.24}, "sites": [["N", "4e", 0.2145, 0.0073, 0.5352], ["H", "4e", 0.1414, 0.5495, 0.0513], ["H", "4e", 0.2041, 0.4837, 0.9023], ["H", "4e", 0.2211, 0.1391, 0.5822], ["H", "4e", 0.3131, 0.7362, 0.0892], ["H", "4e", 0.3466, 0.0551, 0.8792], ["H", "4e", 0.4227, 0.6613, 0.4092], ["H", "4e", 0.4307, 0.1425, 0.6457], ["H", "4e", 0.489, 0.0707, 0.3239], ["Pb", "2a", 0, 0, 0], ["C", "4e", 0.3203, 0.5966, 0.1312], ["C", "4e", 0.3831, 0.5507, 0.3209], ["C", "4e", 0.4347, 0.001, 0.6816], ["Cl", "4e", 0.0467, 0.6824, 0.2158], ["Cl", "4e", 0.2444, 0.0859, 0.1642]], "relaxed_in": "r²SCAN+rVV10", "starting_structure": "a measured one from the Crystallography Open Database"}, "ground_state": {"method": "r²SCAN+rVV10", "program": "dft", "energy_above_hull_meV_per_atom": 142, "band_gap_eV": 3.39, "band_gap_with_spin_orbit_eV": 2.61, "magnetic_order": "none"}, "notes_on_the_results": {"notes": ["With 2% less and more volume (steps of 0.02 in ln V), and the shape and atoms relaxed, the pressure changes by +0.35 and −0.31 GPa, which is a bulk modulus of 16.6 GPa. Each 1% of volume changes a by 0.32%, b by 0.46% and c by 0.18%, and the angles too.", "The r²SCAN+rVV10 gap changes by −18 meV when squeezed and by +16 meV when stretched, so dE/d ln V is 0.85 eV and dE/dP is −51.2 meV per GPa.", "The gap stays direct, so the least direct gap has nearly the same slope.", "A slope of under 1 eV in the volume is within the method's error, so even its sign is unsure.", "The remaining notes are on the crystal's structure and ground state.", "Another structure of this formula, in space group P2_12_12_1, lies 61 meV per atom below the crystal."]}, "run_times": {"this_property": ["r²SCAN+rVV10 relaxation in a fixed cell, 9 runs (58 atoms, 75 k-points): from 15 s (2 steps) to 61 s (8 steps) on 16 vCPUs (AMD EPYC), summing to 6.2 min.", "r²SCAN+rVV10 single point with band energies, 3 runs (58 atoms): from 12 s (12 k-points, bands at 22 k-points) to 20 s (18 k-points, bands at 42 k-points) on 16 vCPUs (AMD EPYC), summing to 44 s.", "Together these used 1.9 vCPU-hours."]}}